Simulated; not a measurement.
{"formula": "PtGeTe", "space_group": "Pmn2_1", "property": "band gap", "method": {"name": "HSE06, without phonons or spin–orbit coupling, but for the values that name the coupling", "program": "dft", "known_error": "In our tests HSE06 closed several narrow gaps, of up to 0.3 eV, and an optical one of 0.75 eV. A zero can also be false where the real crystal has a lower symmetry."}, "notes": ["The calculation keeps the crystal's symmetry, so it could miss a gap that needs orbitals or charges to order, or atoms to pair."], "values": {"band_gap_eV": 0.0, "band_gap_with_spin_orbit_eV": 0.0}, "structure": {"cell": {"a": 3.958, "b": 5.205, "c": 6.297}, "sites": [["Pt", "2a", 0, 0.2257, 0], ["Ge", "2a", 0, 0.0303, 0.3623], ["Te", "2a", 0, 0.4487, 0.6171]], "relaxed_in": "r²SCAN", "starting_structure": "a calculated one from the Alexandria database"}, "ground_state": {"method": "r²SCAN", "program": "dft", "energy_above_hull_meV_per_atom": 45, "band_gap_eV": 0.0, "band_gap_with_spin_orbit_eV": 0.0, "magnetic_order": "none"}, "notes_on_the_results": {"notes": ["When HSE06 is made self-consistent with spin–orbit coupling, there is still no gap.", "The remaining notes are on the crystal's structure and ground state.", "The crystal lies 45 meV per atom above another structure of this formula, one built by analogy with a form of PtSiTe, in space group Pbca."]}, "run_times": {"this_property": ["HSE06 single point with band energies (6 atoms, 175 k-points, bands at 5 k-points): 71 s on 16 vCPUs (Intel Xeon).", "HSE06 single point (6 atoms, 175 k-points): 28 s on 16 vCPUs (Intel Xeon).", "r²SCAN+SOC single point with band energies (6 atoms, 200 k-points, with a search for the band edges over many further k-points): 27 s on 16 vCPUs (Intel Xeon).", "HSE06+SOC single point with band energies (6 atoms, 175 k-points, bands at 2 k-points): 6.3 min on 16 vCPUs (Intel Xeon).", "Together these used 2.2 vCPU-hours."]}}